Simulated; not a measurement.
{"formula": "C12H10Cl2HgN2O4", "space_group": "P-1", "property": "refractive index and optical absorption", "method": {"name": "r²SCAN+rVV10 by independent particles, moved to HSE06's gap, without excitons, local fields, phonons or spin–orbit coupling", "program": "dft", "known_error": "In our tests on 54 crystals with direct gaps over 1.2 eV, it missed the refractive index measured below the gap by 3% on average, while Abbe numbers were about a quarter too high, and absorption near the edge was often only half the measured."}, "notes": ["Local fields would lower the index and the absorption most for light polarised perpendicular to its chains. If p, d or f levels of Hg form a band edge, spin–orbit coupling mixes them, which can brighten a weak or forbidden transition, though not one that parity forbids, and can shrink the spread between polarisations.", "The onsets share the error of HSE06's gap. In our tests on 150 semiconductors to which it gave 1 to 4 eV, HSE06 missed the measured gap by 0.3 eV on average, and was up to about 1 eV too narrow in ionic ones.", "Coordinates of k are in the reciprocal axes of the conventional cell.", "The remaining notes are on the crystal's structure and ground state.", "The gap in r²SCAN+rVV10 is typically 20 to 30% too narrow, by our tests."], "values": {"refractive_index_at_long_wavelengths": 1.82, "electronic_permittivity": 3.32, "refractive_index_at_589_nm": 1.87, "refractive_index_at_589_nm_by_polarisation": {"at 29° from a": 1.64, "at 47° from c": 1.91, "at 44° from c": 2.04}, "birefringence_at_long_wavelengths": 0.361, "birefringence_at_589_nm": 0.403, "abbe_number": 22, "onset_of_direct_absorption_at_1_per_μm_eV": 3.61, "onset_above_band_gap_eV": 0.25, "onset_of_direct_absorption_at_10_per_μm_eV": 4.93, "direct_absorption_at_589_nm_per_μm": 0, "efficiency_of_an_ideal_solar_cell_0.5_μm_thick_by_direct_absorption_percent": 1.1}, "structure": {"cell": {"a": 3.726, "b": 6.483, "c": 14.311, "alpha": 98.81, "beta": 96.02, "gamma": 96.58}, "sites": [["N", "2i", 0.063, 0.22, 0.1547], ["H", "2i", 0.0647, 0.5219, 0.4089], ["H", "2i", 0.1355, 0.5282, 0.8958], ["H", "2i", 0.1411, 0.3217, 0.7345], ["H", "2i", 0.2606, -0.0189, 0.2154], ["H", "2i", 0.388, 0.1484, 0.536], ["Hg", "1a", 0, 0, 0], ["C", "2i", 0.0641, 0.4381, 0.3373], ["C", "2i", 0.0455, 0.5891, 0.8322], ["C", "2i", 0.0484, 0.475, 0.7417], ["C", "2i", 0.1728, 0.1354, 0.2299], ["C", "2i", 0.1786, 0.2391, 0.3228], ["C", "2i", 0.3113, 0.1338, 0.4012], ["O", "2i", 0.2777, 0.2293, 0.4871], ["O", "2i", 0.4463, 0.9683, 0.386], ["Cl", "2i", 0.4667, 0.7672, 0.0681]], "relaxed_in": "r²SCAN+rVV10", "starting_structure": "a measured one from the Crystallography Open Database"}, "ground_state": {"method": "r²SCAN+rVV10", "program": "dft", "energy_above_hull_meV_per_atom": 214, "magnetic_order": "none"}, "notes_on_the_results": {"notes": ["Every transition is moved up by 0.93 eV, which makes the least direct gap 3.37 eV, as in HSE06. That is also its band gap, to within 0.02 eV.", "The transition across r²SCAN+rVV10's least direct gap, at the zone-boundary point k = (0, 0.5, 0), is weak: its Kane energy 2|p|²/m is 0.04 eV, as a mean over polarisations. The first transition at that point whose mean Kane energy is 1 eV or more lies 1.70 eV higher.", "Some polarisation reaches 1 per μm at 3.45 eV, and at 4.67 eV all of them do, a spread of 1.22 eV. The first polarisation lies at 42° from c and the last at 20° from a, 80° apart.", "Up to 10 eV, the mean ε₂, smoothed, has 5 peaks, of which the lowest in energy and the most prominent are 0.47 at 4.0 eV, 3.3 at 5.3 eV, 4.9 at 6.9 eV and 1.5 at 8.2 eV.", "The remaining notes are on the crystal's structure and ground state.", "Its volume ends 7% smaller than in the measured structure from which it began. The calculation leaves out thermal and zero-point expansion."]}, "run_times": {"this_property": ["HSE06 single point with band energies (31 atoms, 30 k-points, bands at 7 k-points): 34 s on 16 vCPUs (AMD EPYC).", "r²SCAN+rVV10 single point with independent-particle optics, 2 runs (31 atoms, 56 k-points): 18 s (1 k-point for the optics, 42 empty bands) and 2.8 min (80 empty bands) on 16 vCPUs (AMD EPYC).", "Together these used 59 vCPU-minutes."]}}